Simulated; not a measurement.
{"formula": "Pd8InBi2", "space_group": "Immm", "property": "plasma frequency and Fermi velocity", "method": {"name": "r²SCAN", "program": "The DFT code and BoltzTraP2 26.3.1", "known_error": "In our tests on 28 metals, its plasma frequencies missed the measured ones by 13% in the median and were mostly too high, most of all in the magnets Fe and FeSn, at 1.7 and 2.6 times the measured."}, "notes": ["BoltzTraP2 interpolated the bands from 3449 irreducible k-points. The sums over the Fermi surface are at 300 K, without spin–orbit coupling. The plasma frequency is Drude's, unscreened. All electrons are taken to have one mean free path λ, which isn't calculated. Correlations that make electrons heavier are left out."], "values": {"plasma_frequency_eV": 4.39, "rms_fermi_velocity_1e5_m_per_s": 6.33, "resistivity_times_mean_free_path_1e-16_ohm_m2": 17.2, "lowest_plasma_frequency_eV": 3.52, "highest_plasma_frequency_eV": 5.51, "resistivity_times_mean_free_path_along_best_axis_1e-16_ohm_m2": 11.8, "resistivity_times_mean_free_path_along_worst_axis_1e-16_ohm_m2": 22.8}, "structure": {"cell": {"a": 4.016, "b": 7.922, "c": 12.241}, "sites": [["Pd", "4g", 0, 0.2472, 0], ["Pd", "4i", 0, 0, 0.1648], ["Pd", "8l", 0, 0.249, 0.3356], ["In", "2b", 0, 0.5, 0.5], ["Bi", "4j", 0.5, 0, 0.3418]], "relaxed_in": "r²SCAN", "starting_structure": "a calculated one from the Alexandria database"}, "ground_state": {"method": "r²SCAN", "program": "dft", "energy_above_hull_meV_per_atom": 25, "magnetic_order": "none"}, "notes_on_the_results": {"notes": ["The plasma frequency is 5.51 eV along b, 3.89 along c and 3.52 along a, with a root mean square of 4.39. On their own k-mesh, these sums have 0.33 states per eV and atom at the Fermi level.", "The resistivity times λ is 11.8 × 10⁻¹⁶ Ω m² along b, 22.2 along c and 22.8 along a, with a harmonic mean of 17.2."]}, "run_times": {"this_property": ["r²SCAN single point with band energies, 13 runs (11 atoms, 288 k-points): from 12 s (bands at 76 k-points) to 45 s (bands at 636 k-points) on 16 vCPUs (AMD EPYC), summing to 7.1 min.", "BoltzTraP2, band interpolation and Boltzmann transport, 4 runs (11 atoms, 7 bands): from 6 s (76 irreducible k-points) to 14 s (1,272 irreducible k-points) on 4 vCPUs (Intel Xeon), summing to 38 s.", "BoltzTraP2, band interpolation and Boltzmann transport (11 atoms, 7 bands, 3,449 irreducible k-points): 35 s on 32 vCPUs (AMD EPYC).", "Together these used 2.2 vCPU-hours."]}}